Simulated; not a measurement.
{"formula": "Ag2HgSnTe2S2", "space_group": "C2", "property": "point defect", "of": {"defect": "F on Te's site"}, "method": {"name": "HSE06 supercell at one k-point, with the atoms held where r²SCAN+rVV10 left them after a search in PBEsol, and corrected for its size", "program": "VASP 6.6.1, with our DFT code for the band gap and the permittivities, and pydefect 0.10.1 for the correction"}, "notes": ["Charges from +1 to −1 were calculated, in a supercell of 48 atoms whose images lie 11.4 Å apart. There, at one mean-value k-point, away from Γ, VASP relaxed eleven defect structures with PBEsol, and then, with r²SCAN+rVV10, the best at each charge that the defect held. A relaxation stops, often at its first step in the second functional, once it is predicted to gain under 4 meV more in the first or 8 meV in the second, and that gain is counted. One that runs out of steps may have up to 50 meV left. The size correction (after Kumagai and Oba) uses a static permittivity of 13.5 to 17.2 by axis, from our DFT code's perturbation theory with r²SCAN. That functional gives this crystal a direct gap of only 0.26 eV, so the permittivity is a rough one, from a coarse k-mesh that avoids the points of high symmetry.", "A shallow level's depth isn't the hybrid's own, since the model takes its mass and permittivity from the study in r²SCAN.", "The remaining notes are on the crystal's structure and ground state.", "The ground state's two gaps alone don't show whether spin–orbit coupling has inverted the bands.", "r²SCAN+rVV10 puts Cu's and Ag's filled d levels too high, so such a compound's gap is typically 0.6 to 1.1 eV too narrow, and can close."], "caution": "Some of these results are doubtful; see the notes after them.", "values": {"host_band_gap_eV": 0.65, "stable_charges": [1, 0], "transition_levels": [{"charges": "+1/0", "above_valence_band_eV": 0.65, "below_conduction_band_eV": 0.0, "kind": "shallow donor"}]}, "structure": {"cell": {"a": 13.695, "b": 6.025, "c": 6.037, "beta": 115.1}, "sites": [["Ag", "4c", 0.247, 0, 0.3164], ["Hg", "2a", 0, 0.5451, 0], ["Sn", "2b", 0, 0.0584, 0.5], ["Te", "4c", 0.1405, 0.7852, 0.8666], ["S", "4c", 0.1143, 0.2687, 0.3588]], "relaxed_in": "r²SCAN+rVV10", "starting_structure": "a calculated one from the Open Quantum Materials Database"}, "ground_state": {"method": "r²SCAN+rVV10", "program": "our DFT code", "energy_above_hull_meV_per_atom": 59, "magnetic_order": "none"}, "notes_on_the_results": {"notes": ["VASP then ran HSE06 on three of the defect's structures and on the perfect cell, with the atoms held. Those are the states that were stable in r²SCAN or might become so, and the hybrid hasn't tested any other charge. The valence-band top is the perfect cell's highest level, moved by r²SCAN's step from its k-point to the true top, and the gap of 0.7 eV is HSE06's by our DFT code. These values leave out spin–orbit coupling, which narrows the ground state's gap by 0.07 eV.", "As the Fermi level rises through the gap, the defect's charge goes from +1 to 0. (+1/0) is shallow: no deeper state of its electron was found, and a hydrogen-like model with a calculated band mass of 0.1 free-electron masses binds it by under 0.01 eV. No negative state was found to be stable in the gap (though the crossing (+1/−1) lies only 0.43 eV inside the conduction band).", "Counting from the valence-band top, the study from r²SCAN+rVV10's energies, in the same gap, has (+1/0) shallow, under 0.01 eV from the conduction-band bottom by a hydrogen-like model.", "At a charge of +1, it has 1 Sn at 1.96 Å, where Te had 1 Sn at 2.77 Å, 1 Hg at 2.79 Å and 2 Ag at 2.80 to 2.83 Å (of which 2 Ag are now 3.52 to 3.73 Å away and 1 Hg is now 3.92 Å away), and lies 1.0 Å off the site, and one Hg atom has moved 0.7 Å away from the defect's site.", "In HSE06 some of the charge is in a band at a charge of 0, so that state is left out.", "These further numbers aren't settled. A state at a charge of 0 isn't counted, since some of the charge is in a band. If it is counted, then by HSE06's own states, at +1, 0 and −1, (+1/0) lies 0.79 eV inside the conduction band. The energy of so spread an electron depends on the cell. At its one k-point, the perfect crystal's lowest empty level lies 0.95 eV above the conduction-band bottom, and the electron gains up to 0.10 eV by exchange with itself.", "With so narrow a gap in r²SCAN the bands are far from parabolic, so the band mass is rough, and so is a shallow level's depth. Only the nearest neighbours are listed, so longer bonds may be left out."], "on_the_method": {"known_error": "Twenty donors' levels were 0.13 eV from measured ones on average, but the eight deeper than 0.1 eV were 0.3 off and the worst 1.2."}}, "run_times": {"this_property": ["Our DFT code, r²SCAN single point, 2 runs (8 atoms): 6 s (48 k-points) and 18 s (200 k-points) on 4 vCPUs (AMD EPYC).", "Our DFT code, r²SCAN single point with band energies (8 atoms, 96 k-points, bands at 194 k-points): 19 s on 16 vCPUs (AMD EPYC).", "Our DFT code, r²SCAN single point with band energies, 3 runs (8 atoms, 96 k-points): from 13 s (bands at 6 k-points) to 19 s (bands at 16 k-points) on 4 vCPUs (AMD EPYC), summing to 48 s.", "Our DFT code, HSE06 single point with band energies, 2 runs (8 atoms, 75 k-points): 2.7 min (bands at 5 k-points) and 2.9 min (bands at 2 k-points) on 16 vCPUs.", "Our DFT code, HSE06 single point (8 atoms, 75 k-points): 60 s on 16 vCPUs (AMD EPYC).", "Our DFT code, r²SCAN single point with band energies (8 atoms, 75 k-points, bands at 4 k-points): 10 s on 4 vCPUs (AMD EPYC 9R45).", "Our DFT code, r²SCAN DFPT permittivity and Born charges with their ground state (8 atoms, 48 k-points): 8.1 min on 4 vCPUs (Intel Xeon 6975P-C).", "Our DFT code, r²SCAN DFPT Γ-point phonons with their ground state (8 atoms, 48 k-points): 46 min on 4 vCPUs (AMD EPYC).", "pydefect, finite-size charge corrections, 13 runs: 2 to 4 s each on 4 vCPUs (AMD EPYC), summing to 36 s.", "Its runs, timed or not, include those on the perfect crystal, and the semilocal search for the defect's structures."]}}